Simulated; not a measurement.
{"material": "amorphous Ge₃₅Te₆₅", "family": "selector and phase-change alloys", "design": {"base": "Te", "second": "Ge", "second_percent": 35, "third": null, "third_percent": 0, "fourth": null, "fourth_percent": 0}, "nominal_atomic_percent": {"Ge": 35.0, "Te": 65.0}, "method": "A learned potential (a NEP) cooled 6 melts of about 100 atoms (starting temperature 1200 K) at 0.7 to 6.3 K/ps, under 0.3 GPa, and another, PET-MAD, annealed them. r²SCAN+rVV10 then relaxed each glass's atoms and volume at 0 K. The melts were cooled under a load, which was chosen to bring six trial glasses near their measured densities. So fast a quench leaves more disorder than a real glass has, and the composition may really crystallise or unmix. VASP then calculated the cells in r²SCAN+rVV10 at one k-point, without spin. A cell counts as relaxed if no force is over 0.15 eV/Å. A learned potential proposes how the ions follow a strain or a field, and directions in which it slides are pinned. That can leave one cell's modulus a fifth too high. The moduli are Voigt's averages, an upper bound. Neighbours are counted within 0.4 Å of the sum of their covalent radii but not across four-membered rings, and their means are over the atoms. The mean bond length averages each kind of bond's median. The formation energy is from the elements' crystals and molecules, whose runs had their own cutoff and k-meshes, with no correction. The electrons' responses are plain r²SCAN's. The spectrum is of independent electrons on a finer mesh, with the empty bands raised by HSE06's shift. Tauc's line is fitted where α is 100,000 to 400,000 per cm. The index is at 1550 nm, from that spectrum alone. The index leaves out the defects' absorption, below the Tauc gap or under 0.25 eV in r²SCAN. A nearly gapless cell's index can be a fifth from the others'.", "check_against_measurements": {"summary": "Against measurements on chalcogenide films and glasses, this method's mean error, and its root-mean-square error in a change, were: density 3% low and 4% (32 cases, and 1 with no value); Young's modulus 14% low and 20% (32 cases); index 7% high and 11% (18 cases); dielectric constant κ 4% high and 24% (8 cases, and 2 with no value); Tauc gap 22% low and 29% (27 cases). Over amorphous materials of all sorts, they were 1% high and 2% for 50 bond lengths, and 1% high and 13% for 53 coordination numbers. Between like materials the Tauc gap did no better than predicting no change. There were too few cases to judge dielectric constant κ. No formation energy or thermal conductivity was compared.", "properties": {"density": {"bar": "met", "least_change_taken_as_resolved": "10%"}, "Young's modulus": {"bar": "missed, with an error in a change of 20%, against a bar of 13% and 44% for predicting no change", "least_change_taken_as_resolved": "22%"}, "refractive index": {"bar": "missed, with an error in a change of 11%, against a bar of 3.5% and 22% for predicting no change", "least_change_taken_as_resolved": "13%"}, "mean bond length": {"bar": "missed, with an error in a change of 2.7% among films, against a bar of 2% and 22% for predicting no change", "least_change_taken_as_resolved": "4%"}, "mean coordination number": {"bar": "missed, with an error in a change of 13% (15% among films), against a bar of 10% and 69% for predicting no change", "least_change_taken_as_resolved": "17%"}}, "failed": {"Tauc gap, between like materials": "an error in a change of 29%, against a bar of 9% and 24% for predicting no change"}}, "remarks": ["Tauc's line is fitted to the cells' mean r²SCAN spectrum of independent electrons, raised by that much, where α is 100,000 to 400,000 cm⁻¹."], "caution": "Some of these results are doubtful; see the notes after them.", "density_g_per_cm3": {"mean": 5.443, "standard_error": 0.061, "cells": 6}, "youngs_modulus_gpa": {"mean": 24.405, "standard_error": 0.902, "cells": 6}, "refractive_index": {"mean": 4.649, "standard_error": 0.156, "cells": 4}, "static_dielectric_constant": {"mean": 28.086, "standard_error": 2.562, "cells": 3}, "tauc_gap_ev": {"mean": 0.382, "standard_error": 0.138, "cells": 4}, "mean_coordination": {"mean": 2.737, "standard_error": 0.02, "cells": 6}, "mean_bond_length_angstrom": {"mean": 2.684, "standard_error": 0.018, "cells": 6}, "formation_energy_ev_per_atom": {"mean": 0.056, "standard_error": 0.003, "cells": 6}, "reuss_lower_bound_on_youngs_modulus_gpa": 22.528, "neighbours": {"Ge": {"Ge": {"number": 0.286, "median_distance_angstrom": 2.531}, "Te": {"number": 3.29, "median_distance_angstrom": 2.667}}, "Te": {"Ge": {"number": 1.772, "median_distance_angstrom": 2.667}, "Te": {"number": 0.513, "median_distance_angstrom": 2.847}}}, "spectrum": {"note": "Near and below the gap it includes the defect states that so fast a quench leaves.", "photon_energy_ev": [0.4, 0.9, 1.4, 1.9, 2.4, 2.9, 3.4], "epsilon_2": [15.317, 9.55, 13.282, 14.76, 15.216, 14.713, 14.303]}, "notes_on_the_results": {"remarks": ["2 of the 6 melts showed Bragg peaks at first, and ended amorphous only when cooled again, faster.", "Cell 2 gave no response to a field. Its gap in r²SCAN is under 0.25 eV, which is too narrow for a finite field.", "Cell 4's response to a field is kept, but is doubtful. Its gap in r²SCAN is under 0.25 eV on the spectrum's finer mesh, and defect levels often inflate such a cell's ε∞, which here is 17.9.", "Where a cell's gap on that mesh is over 0.25 eV, ε∞ is 15.3, 14.7.", "HSE06's highest filled and lowest empty levels at Γ, which may be a defect's, lie 0.79, 0.37, 0.86, 0.52 eV apart in the cells. It puts the six levels on each side of the gap 0.29 eV further apart, on average, than r²SCAN does.", "The cells' own indices are 4.509, 5.260, 4.390, 4.625, and those cells' mean density is 5.468 g/cm³.", "These cells' mean spectrum absorbs at the index's wavelength (α is about 80,000 cm⁻¹), so that figure is the real part."]}, "run_times": ["melt and quench on a learned NEP in LAMMPS, and an anneal on PET-MAD-S 1.6, 6 runs (100 atoms): 810 to 1,390 s each on 4 vCPUs (AMD EPYC, Intel Xeon).", "r²SCAN+rVV10 relaxation in VASP, 6 runs (100 atoms): 586 to 3,121 s each on 16 vCPUs (AMD EPYC, Intel Xeon).", "r²SCAN response to a field in VASP, 3 runs (100 atoms): 1,587 to 6,678 s each on 16 vCPUs (AMD EPYC, Intel Xeon).", "r²SCAN+rVV10 force constants in VASP, 3 runs (100 atoms): 569 to 1,177 s each on 16 vCPUs (AMD EPYC, Intel Xeon).", "r²SCAN+rVV10 elastic constants in VASP, 6 runs (100 atoms): 760 to 1,649 s each on 16 vCPUs (AMD EPYC, Intel Xeon).", "HSE06 levels in VASP, 4 runs (100 atoms): 173 to 236 s each on 16 vCPUs (AMD EPYC, Intel Xeon).", "r²SCAN optical spectrum in VASP, 4 runs (100 atoms): 423 to 481 s each on 16 vCPUs (AMD EPYC, Intel Xeon).", "r²SCAN response to a field in VASP, with no result: 64 s on 16 vCPUs (Intel Xeon)."]}